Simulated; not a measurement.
{"formula": "Dy2Ru2O7", "space_group": "Fd-3m", "property": "effective masses", "method": {"name": "r²SCAN without spin–orbit coupling or phonons, as the bare bands' conductivity masses, averaged over each edge's carriers at 300 K", "program": "Our DFT code and BoltzTraP2 26.3.1", "known_error": "We have no test on magnets, whose masses depend strongly on the functional."}, "notes": ["The distance to the next band is the least at one k-point, among the states within 0.1 eV of the edge.", "The masses are averaged over magnetic domains.", "Real 4f levels, which are left out, can lie within the gap, and then take the place of a band edge.", "The moments are held in their order, which a real crystal may have lost at 300 K. Another order, even of nearly the same energy, can halve or double a heavy mass.", "The remaining notes are on the crystal's structure and ground state.", "Dy is calculated as trivalent, with its 4f electrons held in the core, so their moment and levels are left out. Its PAW file is pslibrary's, regenerated with an added f projector that was set by agreement with VASP.", "r²SCAN can choose the wrong magnetic order, or give one to a crystal that really has none."], "caution": "Some of these results are doubtful; see the notes after them.", "structure": {"origin_choice": 2, "cell": {"a": 10.139}, "sites": [["Dy", "16c", 0, 0, 0], ["Ru", "16d", 0.5, 0.5, 0.5], ["O", "8a", 0.125, 0.125, 0.125], ["O", "48f", 0.4134, 0.125, 0.125]], "relaxed_in": "r²SCAN", "starting_structure": "a calculated one from the Materials Project"}, "values": {"electron_mass_mₑ": 1.3, "electron_density_of_states_mass_mₑ": 1.2, "effective_density_of_conduction_states_at_300_K_per_cm3": 3.2e+19, "distance_to_the_next_conduction_band_of_its_spin_eV": 0.26, "hole_mass_mₑ": 2.1, "hole_density_of_states_mass_mₑ": 1.9, "effective_density_of_valence_states_at_300_K_per_cm3": 6.8e+19, "distance_to_the_next_valence_band_of_its_spin_eV": 0.0}, "ground_state": {"method": "r²SCAN", "program": "our DFT code", "energy_above_hull_meV_per_atom": 0, "magnetic_order_without_4f_moments": "antiferromagnetic", "kind_of_order_is_decided_in_this_method": false}, "notes_on_the_results": {"notes": ["The gap of these bands, 0.13 eV, is well under HSE06's, 1.57, but HSE06 can overstate the gaps of such compounds, so either may be the nearer.", "The real crystal may be a metal, without these band edges.", "The magnetic cell is twice as large as the crystal's primitive cell. That folds the bands, so the next band can be the same one, brought from another wavevector.", "The remaining notes are on the crystal's structure and ground state.", "The magnetic order is undecided, since the states that were compared may fill their orbitals differently.", "In its magnetic order, a distortion shifts atoms by up to 0.02 Å, which is averaged out in the structure that is given.", "Without a U, the gap in r²SCAN of a compound with moments on an open d shell can be several times too narrow.", "The ground state leaves out spin–orbit coupling, which is strong on Ru, and can change or remove the moments, and with them the order and any gap."]}, "run_times": {"this_property": ["Our DFT code, r²SCAN single point with band energies, 5 runs (44 atoms, 72 k-points, spin-polarised): from 49 s (bands at 18 k-points) to 6.4 min (bands at 320 k-points) on 16 vCPUs (AMD EPYC), summing to 18 min.", "BoltzTraP2, band interpolation and Boltzmann transport (44 atoms, 14 bands, 168 irreducible k-points): 4 s on 4 vCPUs (Intel Xeon).", "Together these used 4.8 vCPU-hours."]}}